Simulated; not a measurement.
{"formula": "La8RhGa2", "space_group": "C2/m", "property": "relaxed structure and formation energy", "method": {"name": "r²SCAN", "program": "dft", "known_error": "On alloys and other crystals with few anions or none in our tests, it missed measured formation enthalpies by 0.05 eV per atom and volumes by 1.5% on average. Its competing phases and elements may have used any of our builds. Put on one zero, their energies agreed within 0.13 meV per atom in nine of ten, but about one magnetic run in fifty ended in another state."}, "notes": ["The hull is built from a list of measured and predicted phases of these elements, in the same method. Most of those were relaxed by a learned potential and then loosely by DFT, which in a few left the potential's cell as it was.", "In our tests the cohesive energies of 22 transition metals missed by 0.4 eV per atom on average, and a compound carries its elements' errors in proportion.", "The states at the Fermi level are averaged over about 0.1 eV.", "A label such as La1 counts that element's sites, in the structure's order.", "The formation energy is relative to double hcp La, fcc Rh and α-Ga.", "Our list of phases has no other structure of this formula, so none was compared."], "values": {"formation_energy_eV_per_atom": -0.41, "energy_above_hull_meV_per_atom": 39, "cohesive_energy_eV_per_atom": 4.28, "band_gap_eV": 0.0, "states_at_fermi_level_per_eV_per_atom": 0.85, "unenhanced_sommerfeld_coefficient_mJ_per_K2_per_mol_of_atoms": 2.0, "density_g_per_cm3": 6.77, "volume_Å3_per_atom": 30.17, "magnetic_order": "none", "dimensions_of_bonding": 3, "is_polar": false, "nearest_neighbours_Å": {"La–Rh": 3.01, "La–Ga": 3.17}, "neighbours": {"La1": "1 Rh at 3.04 Å, 2 Ga at 3.43 Å and 8 La at 3.45 to 3.84 Å", "La2": "1 Rh at 3.11 Å, 3 Ga (2 at 3.17 and 1 at 3.34 Å) and 7 La at 3.39 to 3.83 Å", "La3": "4 Ga (1 at 3.20, 2 at 3.30 and 1 at 3.79 Å) and 8 La at 3.39 to 3.89 Å", "La4": "2 Rh at 3.01 Å, 8 La at 3.09 to 4.06 Å and 1 Ga at 3.30 Å", "Rh": "8 La (4 at 3.01, 2 at 3.04 and 2 at 3.11 Å) [cube]", "Ga": "10 La at 3.17 to 3.79 Å"}, "lowest_mixture_of_other_formulas": [{"formula": "La3Ga", "space_group": "P2_1/c", "share_of_atoms": 0.636, "formation_energy_eV_per_atom": -0.38, "structure_is_from": "our own calculations"}, {"formula": "La7Rh3", "space_group": "P6_3mc", "share_of_atoms": 0.303, "formation_energy_eV_per_atom": -0.572, "structure_is_from": "the Materials Project"}, {"formula": "La5Ga3", "space_group": "P4/ncc", "share_of_atoms": 0.061, "formation_energy_eV_per_atom": -0.557, "structure_is_from": "the Materials Project"}], "energy_above_that_mixture_meV_per_atom": 39}, "structure": {"cell": {"a": 19.347, "b": 5.17, "c": 6.885, "beta": 105.45}, "sites": [["La", "4i", 0.0897, 0, 0.4353], ["La", "4i", 0.1562, 0, 0.9586], ["La", "4i", 0.2866, 0, 0.714], ["La", "4i", 0.4804, 0, 0.2034], ["Rh", "2a", 0, 0, 0], ["Ga", "4i", 0.3193, 0, 0.2822]], "relaxed_in": "r²SCAN", "before_relaxation": {"source": "a calculated one from the Alexandria database", "space_group": "C2/m", "cell": {"a": 19.21, "b": 5.162, "c": 6.946, "beta": 104.32}, "sites": [["La", "4i", 0.0911, 0, 0.4439], ["La", "4i", 0.1556, 0, 0.9655], ["La", "4i", 0.2891, 0, 0.7051], ["La", "4i", 0.4791, 0, 0.2081], ["Rh", "2a", 0, 0, 0], ["Ga", "4i", 0.3167, 0, 0.2723]]}}, "notes_on_the_results": {"notes": ["DFT reaches this structure both by itself and after a learned potential has taken the relaxation's first steps. No distortion of lower symmetry was looked for, except any that an order of spins or orbitals brings, so the crystal may be unstable against one.", "No lower state came from starting with parallel or opposed spins."]}, "run_times": {"relaxation_and_ground_state": ["The learned potential PET-MAD, first guess at the structure, which DFT may not use (11 atoms): 13 s on 4 vCPUs (AMD EPYC).", "r²SCAN single point, 3 runs (11 atoms): from 21 s (120 k-points, light settings) to 59 s (36 k-points, spin-polarised) on 4 vCPUs (AMD EPYC), summing to 2.0 min.", "r²SCAN single point, 22 runs (11 atoms): from 16 s to 32 s (both of those: 120 k-points, spin-polarised, light settings) on 16 vCPUs (AMD EPYC), summing to 8.0 min.", "r²SCAN relaxation, 2 runs (11 atoms): 15 s (48 k-points, 7 steps) and 33 s (120 k-points, 10 steps) on 16 vCPUs (AMD EPYC).", "r²SCAN single point with band energies (11 atoms, 144 k-points, bands at 225 k-points): 28 s on 16 vCPUs (AMD EPYC).", "Together these used 2.6 vCPU-hours."]}}